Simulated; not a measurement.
{"formula": "YAuSnSeS2", "space_group": "Cmcm", "property": "dielectric response", "method": {"name": "r²SCAN perturbation theory for the field, and r²SCAN+rVV10 finite displacements for the vibrations, at 0 K", "program": "dft", "known_error": "In our tests against measurements, in r²SCAN, electronic permittivities over 5, in transition metals' compounds, were typically 16% too high (12 crystals)."}, "notes": ["In our tests on crystals that have gaps under 1.5 eV and no Pb or Bi, the electronic permittivity was up to 40% off.", "The indices and the reflectance, at normal incidence, hold well below the gap and above the vibrations, and the polarisability is by Clausius and Mossotti's relation. A single permittivity is a mean over directions, and the single index and the reflectance follow from the mean electronic permittivity. The principal indices are listed lowest first, and the birefringence is their spread.", "Tensors have x along a and y in the plane of a and b, and a Born tensor is that of the atom at its site's listed position, with a row for each direction of the field.", "The listed frequencies are harmonic, at Γ and transverse, with each degenerate set given once, and a negative one is imaginary. Stability away from Γ wasn't calculated.", "The values leave out spin–orbit coupling."], "caution": "Some of these results are doubtful; see the notes after them.", "structure": {"cell": {"a": 4.072, "b": 14.024, "c": 10.43}, "sites": [["Y", "4a", 0, 0, 0], ["Au", "4c", 0, 0.3531, 0.25], ["Sn", "4c", 0, 0.7028, 0.25], ["Se", "4c", 0, 0.0676, 0.25], ["S", "8f", 0, 0.3684, 0.0257]], "relaxed_in": "r²SCAN+rVV10", "starting_structure": "a calculated one from the Open Quantum Materials Database"}, "values": {"static_permittivity": null, "electronic_permittivity": 10.5, "ionic_permittivity": null, "refractive_index": 3.24, "principal_refractive_indices": [3.216, 3.23, 3.264], "birefringence": 0.048, "reflectance_below_the_gap": 0.279, "electronic_polarisability_Å3_per_formula_unit": 27.0, "static_permittivity_tensor": null, "electronic_permittivity_tensor": [[10.3, 0, 0], [0, 10.7, 0], [0, 0, 10.4]], "born_charges_e": [{"site": "Y", "mean": 4.36, "tensor": [[4.32, 0, 0], [0, 4.92, 1.63], [0, -0.11, 3.83]]}, {"site": "Au", "mean": 0.33, "tensor": [[-0.67, 0, 0], [0, -0.3, 0], [0, 0, 1.95]]}, {"site": "Sn", "mean": 3.88, "tensor": [[4.46, 0, 0], [0, 3.15, 0], [0, 0, 4.03]]}, {"site": "Se", "mean": -3.46, "tensor": [[-3.72, 0, 0], [0, -3.47, 0], [0, 0, -3.19]]}, {"site": "S", "mean": -2.55, "tensor": [[-2.2, 0, 0], [0, -2.15, 0.2], [0, 0.33, -3.31]]}], "infrared_active_frequencies_cm-1": [-52, 35, 53, 69, 70, 80, 84, 120, 158, 190, 204, 218, 235, 235, 307, 327], "permittivity_that_each_adds": null, "other_optical_frequencies_cm-1": [-10, 24, 44, 46, 50, 63, 92, 123, 158, 198, 199, 203, 206, 232, 245, 318, 321], "highest_polar_longitudinal_frequency_cm-1": 340}, "ground_state": {"method": "r²SCAN+rVV10", "program": "dft", "energy_above_hull_meV_per_atom": 112, "magnetic_order": "none"}, "notes_on_the_results": {"notes": ["The least direct gap is only 1.10 eV in r²SCAN+rVV10, whose gaps are usually too narrow, so the electronic permittivity and the figures that grow with it may be too large. In our tests r²SCAN's ε∞ was 7% above measurement in GaAs, but 29% in Cu₂O, whose band edge has d states.", "The static permittivity is too unsure to count as a result. A vibration at Γ is imaginary, at 52i cm⁻¹, so in r²SCAN+rVV10 the crystal would distort, unless zero-point motion or heat holds it. The ions' response holds only at a minimum. Moving the atoms along the vibration at 52i cm⁻¹ would lower the space group to Cmc2_1. From the electrons and the real vibrations alone, the static permittivity would be 24.7 along a, 18.6 along b and 22.5 along c, with a mean of 21.9. That leaves out a polar vibration that came out imaginary or at zero, so a real crystal's value may be far higher for a field along that vibration's dipole.", "The lowest optical vibration's kinetic energy is 74% Sn and 11% Y, and the highest one's 98% S.", "The structure's symmetry forbids piezoelectricity.", "The remaining notes are on the crystal's structure and ground state.", "At its size, the gap in r²SCAN+rVV10 is typically 20 to 40% too narrow, by our tests, and can be under half the real one."]}, "run_times": {"this_property": ["r²SCAN+rVV10 finite-difference Γ-point phonons with their ground state (12 atoms, 96 k-points): 48 s on 16 vCPUs (AMD EPYC).", "r²SCAN DFPT permittivity and Born charges with their ground state (12 atoms, 96 k-points, 324-point k-mesh for the density and further k-points of its own for the field's response): 2.5 min on 16 vCPUs (Intel Xeon).", "Together these used 53 vCPU-minutes."]}}